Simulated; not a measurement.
{"formula": "Li3Tl3MnCl8", "space_group": "R-3m", "property": "relaxed structure and formation energy", "method": {"name": "r²SCAN+U+rVV10 (U = 1.7 eV on Mn)", "program": "our DFT code", "known_error": "On oxides and halides with a U in our tests, it missed measured formation enthalpies by 0.03 eV per atom and volumes by 2% on average. Its competing phases and elements may have used any of our builds. Put on one zero, their energies agreed within 0.13 meV per atom in nine of ten, but about one magnetic run in fifty ended in another state."}, "notes": ["A learned potential took the relaxation's first steps, and DFT finished it. No distortion of lower symmetry was looked for, except any that an order of spins or orbitals brings, so the crystal may be unstable against one.", "The values with spin–orbit coupling rest on a further run, with no atom moved and the spins started along c. All the others leave it out. In our tests on six compounds, our DFT code and VASP differed by 0.01 eV per atom on average in the coupling's effect on the formation energy.", "The hull is built from a list of measured and predicted phases of these elements, in the same method. Most of those were relaxed by a learned potential and then loosely by DFT, which in a few left the potential's cell as it was.", "The energies of the metals with a U, and of O₂, F₂ and Cl₂, each have a shift that is fitted to measured formation enthalpies.", "A label such as Cl1 counts that element's sites, in the structure's order.", "The formation energy is relative to bcc Li, hcp Tl, Mn's fitted energy and Cl₂'s fitted energy.", "Our list of phases has no other structure of this formula, so none was compared.", "Its gap is called direct or indirect in the zone of the magnetic cell, which is twice as large as the crystal's primitive cell and folds its bands.", "In our tests on five chlorides and bromides, the gap in r²SCAN with a U was up to 1.5 eV too narrow.", "With spin–orbit coupling a gap in r²SCAN+U+rVV10 is usually too narrow, so it needn't be nearer the real one than the gap without.", "r²SCAN+U+rVV10 can choose the wrong magnetic order, or give one to a crystal that really has none."], "structure": {"cell": {"a": 7.52, "c": 22.056}, "sites": [["Li", "9d", 0.5, 0, 0.5], ["Tl", "9e", 0.5, 0, 0], ["Mn", "3b", 0, 0, 0.5], ["Cl", "6c", 0, 0, 0.2294], ["Cl", "18h", 0.1647, 0.8353, 0.5632]], "relaxed_in": "r²SCAN+U+rVV10 (U = 1.7 eV on Mn)", "before_relaxation": {"source": "a calculated one from the Alexandria database", "space_group": "R-3m", "cell": {"a": 7.715, "c": 22.201}, "sites": [["Li", "9d", 0.5, 0, 0.5], ["Tl", "9e", 0.5, 0, 0], ["Mn", "3b", 0, 0, 0.5], ["Cl", "6c", 0, 0, 0.2293], ["Cl", "18h", 0.1617, 0.8383, 0.5625]]}}, "values": {"formation_energy_eV_per_atom": -1.579, "energy_above_hull_meV_per_atom": 52, "band_gap_eV": 2.36, "gap_is_direct": true, "least_direct_gap_eV": 2.36, "density_g_per_cm3": 4.49, "volume_Å3_per_atom": 24.0, "magnetic_order": "antiferromagnetic", "kind_of_order_is_decided_in_this_method": true, "net_moment_μB_per_formula_unit": 0.0, "formation_energy_with_spin_orbit_eV_per_atom": -1.544, "band_gap_with_spin_orbit_eV": 2.22, "dimensions_of_bonding": 3, "is_polar": false, "nearest_neighbours_Å": {"Mn–Cl": 2.56, "Li–Cl": 2.57, "Tl–Cl": 3.14}, "neighbours": {"Li": "6 Cl (2 at 2.57 and 4 at 2.59 Å) [LiCl₆ octahedron, angles 86 to 94°]", "Tl": "6 Cl (4 at 3.14 and 2 at 3.16 Å) and 4 Tl at 3.76 Å", "Mn": "6 Cl at 2.56 Å [MnCl₆ octahedron, angles 87 to 93°]", "Cl1": "3 Li at 2.57 Å and 3 Tl at 3.16 Å", "Cl2": "1 Mn at 2.56 Å, 2 Li at 2.59 Å and 2 Tl at 3.14 Å"}, "shortest_distances_of_other_pairs_Å": {"Li–Li": 3.76, "Li–Mn": 3.76}, "lowest_mixture_of_other_formulas": [{"formula": "LiCl", "space_group": "Fm-3m", "share_of_atoms": 0.4, "formation_energy_eV_per_atom": -2.07, "structure_is_from": "the Materials Project"}, {"formula": "TlMnCl3", "space_group": "Pnma", "share_of_atoms": 0.333, "formation_energy_eV_per_atom": -1.48, "structure_is_from": "the Materials Project"}, {"formula": "TlCl", "space_group": "Pm-3m", "share_of_atoms": 0.267, "formation_energy_eV_per_atom": -1.158, "structure_is_from": "the Materials Project"}], "energy_above_that_mixture_meV_per_atom": 52}, "notes_on_the_results": {"notes": ["Through its 6 Cl, Li shares edges with 4 Li, 4 Tl and 2 Mn, and corners with 6 Tl. Through its 6 Cl, Tl shares edges with 4 Li, 4 Tl and 2 Mn, and corners with 6 Li. Through its 6 Cl, Mn shares edges with 6 Li and 6 Tl.", "The spins lie 7.5 Å or more apart and hardly couple, so they would be paramagnetic at all but the lowest temperatures.", "Occupations of the d shells' natural orbitals, out of 1 for each spin, with U = 1.7 eV on Mn: Mn, majority 1.00 × 5 and minority 0.09 × 2, 0.02 × 3."]}, "run_times": {"relaxation_and_ground_state": ["The learned potential PET-OMat, first guess at the structure, which DFT may not use (15 atoms): 9 s on 4 vCPUs (Intel Xeon).", "Our DFT code, r²SCAN+U+rVV10 single point, 4 runs (15 atoms, spin-polarised): from 13 s (3×3×3 k-mesh) to 17 s (32 k-points, light settings) on 4 vCPUs (Intel Xeon), summing to 57 s.", "Our DFT code, r²SCAN+U+rVV10 single point, 3 runs (30 atoms, spin-polarised, light settings): from 9 s to 14 s (both of those: 16 k-points) on 16 vCPUs (Intel Xeon), summing to 33 s.", "Our DFT code, r²SCAN+U+rVV10 relaxation, 4 runs (spin-polarised): from 10 s (15 atoms, 3×3×3 k-mesh, 6 steps) to 58 s (30 atoms, 64 k-points, 2 steps) on 16 vCPUs (Intel Xeon), summing to 99 s.", "Our DFT code, r²SCAN+U+rVV10 single point with band energies, 3 runs (30 atoms, spin-polarised): from 16 s (12 k-points, bands at 12 k-points) to 1.9 min (64 k-points, bands at 59 k-points) on 16 vCPUs (Intel Xeon), summing to 2.9 min.", "Our DFT code, r²SCAN+U+rVV10+SOC single point with band energies, 2 runs (30 atoms, 12 k-points): 61 s (bands at 12 k-points) and 69 s (with a search for the band edges over many further k-points) on 16 vCPUs (Intel Xeon).", "Together these used 2.0 vCPU-hours."]}}